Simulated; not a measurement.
{"formula": "Li2O2", "space_group": "Immm", "property": "infrared spectrum", "method": {"name": "r²SCAN, from the harmonic vibrations at Γ and the Born charges", "program": "dft", "known_error": "In our tests of r²SCAN on 200 measured infrared and Raman lines of 41 crystals, half of the frequencies were within 1.6% and nine in ten within 7%, soft ones worst, but no intensity was compared with a measurement."}, "notes": ["Only a few kinds of bond are examined in naming a mode's motion, so it may also stretch others.", "The lines are at their harmonic, transverse frequencies, and a negative one is imaginary. Stability away from Γ wasn't calculated. Intensities are areas, averaged over directions and for a mole of the formula as it's written. A relative one has the largest as 100, and is null where symmetry forbids the line. Brackets give the direction of the field that is absorbed. Only the main shares of the kinetic energy are given.", "The remaining notes are on the crystal's structure and ground state.", "The gap in r²SCAN is typically 20 to 30% too narrow, by our tests."], "caution": "Some of these results are doubtful; see the notes after them.", "values": {"infrared_active_lines": 3, "strongest_line_cm-1": null, "as_calculated_for_the_unstable_structure": {"strongest_line_cm-1": 427, "its_intensity_km_per_mol": 460, "total_intensity_km_per_mol": 1284, "highest_polar_longitudinal_frequency_cm-1": 692, "lines": [{"frequency_cm-1": -104, "symmetry": "B1g", "relative_intensity": null, "raman_active": true, "kinetic_energy": "O 100%", "motion": "turns O₂ groups"}, {"frequency_cm-1": 318, "symmetry": "B2u (∥ b)", "relative_intensity": 81, "raman_active": false, "kinetic_energy": "Li 70%, O 30%"}, {"frequency_cm-1": 329, "symmetry": "B3u (∥ a)", "relative_intensity": 98, "raman_active": false, "kinetic_energy": "Li 70%, O 30%"}, {"frequency_cm-1": 362, "symmetry": "B2g", "relative_intensity": null, "raman_active": true, "kinetic_energy": "Li 100%"}, {"frequency_cm-1": 378, "symmetry": "B3g", "relative_intensity": null, "raman_active": true, "kinetic_energy": "O 97%", "motion": "turns O₂ groups"}, {"frequency_cm-1": 427, "symmetry": "B1u (∥ c)", "relative_intensity": 100, "raman_active": false, "kinetic_energy": "Li 70%, O 30%"}, {"frequency_cm-1": 453, "symmetry": "B3g", "relative_intensity": null, "raman_active": true, "kinetic_energy": "Li 97%"}, {"frequency_cm-1": 480, "symmetry": "Ag", "relative_intensity": null, "raman_active": true, "kinetic_energy": "Li 98%"}, {"frequency_cm-1": 906, "symmetry": "Ag", "relative_intensity": null, "raman_active": true, "kinetic_energy": "O 98%", "motion": "stretches O–O"}]}}, "structure": {"cell": {"a": 3.053, "b": 4.148, "c": 5.325}, "sites": [["Li", "4i", 0, 0, 0.2821], ["O", "4g", 0, 0.3184, 0]], "relaxed_in": "r²SCAN", "starting_structure": "a guess, made by putting other elements into another crystal's structure, and relaxing or resizing it with learned potentials"}, "ground_state": {"method": "r²SCAN", "program": "dft", "energy_above_hull_meV_per_atom": 51, "magnetic_order": "none"}, "notes_on_the_results": {"notes": ["By symmetry, the optical modes are 2Ag + B1g + B2g + 2B3g, seen in Raman spectra alone; and B1u + B2u + B3u, seen in infrared spectra alone.", "The second strongest line, at 329 cm⁻¹, is 98% as strong as the strongest, so a small error could make them change places. No line or strength counts as a value, since the structure is unstable.", "The Born charges, as means over directions and each element's atoms, are 1.03 for Li and −1.03 for O.", "An imaginary frequency means that in r²SCAN the crystal would distort along that vibration. Moving the atoms along the vibration at 104i cm⁻¹ would lower the space group to C2/m.", "The remaining notes are on the crystal's structure and ground state.", "The crystal lies 51 meV per atom above another structure of this formula, one from the Materials Project in space group P6_3/mmc."]}, "run_times": {"this_property": ["r²SCAN DFPT Γ-point phonons, permittivity and Born charges with their ground state (4 atoms, 288 k-points, further k-points of its own for the field's response): 21 s on 4 vCPUs (Intel Xeon)."]}}